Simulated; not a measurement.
{"film": "amorphous Ga–Zn oxide (Ga:Zn = 1:5)", "defect": "one added H", "method": "Plane-wave PAW DFT in VASP 6.6.1, with the potentials In_d, Ga_d_GW, Zn, O and H, at 450 eV, in a periodic amorphous cell of about 72 metal atoms, made self-consistent at the one k-point (¼, ¼, ¼). Each run begins with a rough one in PBEsol, which in a charged cell gives a BRMIX warning, as it starts from neutral atoms. Every run is a single point at a structure that r²SCAN relaxed in our DFT code, in a cell that a learned potential had quenched. A defect's structure is a minimum from a search about one site. It needn't be the lowest there, nor its charge the stable one. The cell has one defect for about 100 O, and a uniform background cancels any charge. Its O are matched to the perfect film's by the least movement, which also names any vacant site, and a distance from the defect is from the nearest of that site and its H. r²SCAN and LAK are meta-GGAs, and HSE06 is a screened hybrid. A quadrupole coupling, as NMR sees it, is C_Q = eQV_zz/h, where V_zz is the largest principal value in size of the electric field gradient at the nucleus, with the atoms at rest and no spin. η is that tensor's asymmetry, from 0 to 1, and near 1 the sign of C_Q means little. Q is 2.85783 for ²H, −25.58 for ¹⁷O, 772 for ¹¹⁵In, 107 for ⁷¹Ga and 122 for ⁶⁷Zn, in mb (Pyykkö, Mol. Phys. 116, 1328, 2018), the last good to 8%. The cores are frozen, so their polarisation is left out. The atoms described are any H, any hydroxyl's O, the nearest metal to any H on metal and, where electrons are trapped, the nearby metal or pair of metals whose spheres gain most s electrons in r²SCAN. Beside an H, those must also match the metals that hold the electrons in our DFT code. If that leaves no O or no metal, the most changed one is added, which is that within 4 Å whose 1s level the defect moves most, up or down. In, Ga and Zn count as bonded to O within 2.65, 2.35 and 2.5 Å, and to H within 2.45, 2.2 and 2.25, and H to O within 1.3.", "film's_making": "The film is modelled by 7 cubic, periodic and stoichiometric cells of 150 atoms, with no surface and no hydrogen of their own. A learned potential cooled each from a melt, at 30 K/ps from 1,900 to 700 K, at no pressure. Most compositions were cooled more slowly, but those like this one then tend to crystallise. 1 more of this film's cells was dropped for beginning to crystallise. r²SCAN relaxed the cells to zero pressure, though a cube keeps a shear stress of about 1 GPa, and aged them: it put a vacancy (neutral, and +2) or a proton at each O, or a hydride beside each metal atom, relaxed, undid that and relaxed again, and kept any form that was over 0.04 eV lower with no O–O or metal–metal bond. A wider search can still find lower ones. A sputtered or ALD film isn't made so, and its structure may differ.", "known_errors": "Against PySCF's r²SCAN with all electrons in 11 small molecules, the gradients at In, Ga and Zn were on average 10 to 12% too small with the usual potentials, and 2 to 4% with semicore ones, which free the next s and p shells. With either they were about 4% too small at O, and 3% too large at H. In four cells of amorphous InGaZnO₄, semicore potentials raised In's by 10%, Ga's by 9% and Zn's by 4%. No value here is corrected for that. In five defects' cells with the usual potentials, a cutoff of 600 eV or four k-points moved an element's in r²SCAN by under 1% on average. No larger cell was tried, and no second code has repeated a film.", "lab_check": "Against seven measured couplings of Zn, Ga and O in crystalline oxides and hydroxides, r²SCAN's median miss was 20%, which misses our bar of 15%, LAK's 20% and HSE06's 18%. r²SCAN's were 20 to 26% too small at three Ga, 43% at the one Zn, and up to 17% too large at three O. With semicore potentials, which we tried afterwards, its median miss was 18%. We found none at In or H, or in a film.", "series": "Quadrupole couplings: added H atoms in amorphous Ga–Zn oxide (Ga:Zn = 1:5)", "cell": {"name": "cell 5, site 116", "atoms_with_no_defect": "Ga12 Zn60 O78", "side_Å": 12.34, "film's_density_g/cm³": 5.27}, "charge": "−1", "hydrogen_is": "a hydroxyl", "atoms_within_4_Å_of_the_defect_or_described_below,_by_their_numbers_in_this_cell,_xyz_in_Å": "H 150: 0.00 0.00 0.00; O 142: -0.60 -0.32 0.75; O 96: 0.34 0.69 -1.34; Ga 1: -2.00 0.86 0.49; Ga 8: 1.10 -0.76 -2.15; Zn 49: 0.51 2.49 -0.63; Zn 18: 0.04 -0.77 2.51; Zn 60: -1.35 0.57 -2.50; O 116: -1.34 2.56 0.28; O 114: 1.86 2.07 0.86; O 80: 1.88 -2.02 -1.12; O 123: -2.81 0.30 -1.12; Zn 17: 0.99 -2.88 0.38; O 138: -0.51 -1.14 -2.95; O 93: 1.87 -0.24 2.89; O 87: 0.03 -2.70 2.24; Ga 7: 1.72 1.63 2.68; O 78: -3.22 0.37 1.77; O 137: 0.04 2.25 3.05; Zn 62: 3.30 -1.00 1.73; Zn 64: 3.54 1.69 -0.23; Zn 24: -0.35 3.34 -2.89", "about_this_form": ["A wider search in r²SCAN has since found a lower form at this site and charge.", "In r²SCAN this form's highest filled level lies over the conduction edge or within 0.3 eV of it, so in a larger cell the band may take its electrons.", "Its H is bonded as at charge +1, and metals nearby trap the two further electrons. Except in Ga-rich films with no In, such forms nearly always lie over their site's form at +1 in HSE06, even with the Fermi level at the conduction edge."], "nuclei": [{"nucleus": "²H of atom 150", "is": "a hydroxyl's H", "neighbours_(and_how_many_O_each_metal_has)": "nearest O at 1.012 and 1.54 Å; its O has Ga at 1.85 Å (4 O), Zn at 1.93 Å (4 O)", "C_Q_MHz": {"r²SCAN": 0.167, "LAK": 0.163, "HSE06": 0.167}, "η": {"r²SCAN": 0.1, "LAK": 0.11, "HSE06": 0.1}}, {"nucleus": "¹⁷O of atom 142", "is": "a hydroxyl's O", "neighbours_(and_how_many_O_each_metal_has)": "Ga at 1.85 Å (4 O), Zn at 1.93 Å (4 O); H at 1.012 Å", "from_the_defect_Å": 1.01, "in_the_perfect_film": "Ga at 1.83 Å (4 O), Zn at 1.92 Å (4 O), Zn at 2.01 Å (4 O)", "moved_from_there_Å": 0.32, "in_the_perfect_film_in_r²SCAN": {"C_Q_MHz": 2.85, "η": 0.67}, "C_Q_MHz": {"r²SCAN": 5.01, "LAK": 4.81, "HSE06": 5.19}, "η": {"r²SCAN": 0.58, "LAK": 0.72, "HSE06": 0.54}}, {"nucleus": "⁶⁷Zn of atom 49", "is": "a metal with a share of the trapped electrons", "neighbours": "O at 1.94, 2.05 and 2.06 Å; nearest metal Zn at 2.52 Å", "from_the_defect_Å": 2.62, "in_the_perfect_film": "O at 1.90, 1.93, 2.01 and 2.03 Å; nearest metal Ga at 2.63 Å", "moved_from_there_Å": 1.06, "s_electrons_gained_in_r²SCAN": 0.08, "in_the_perfect_film_in_r²SCAN": {"C_Q_MHz": 17.9, "η": 0.96}, "C_Q_MHz": {"r²SCAN": -12.2, "LAK": -13.3, "HSE06": -14.1}, "η": {"r²SCAN": 0.58, "LAK": 0.54, "HSE06": 0.52}}, {"nucleus": "⁶⁷Zn of atom 24", "is": "a metal with a share of the trapped electrons", "neighbours": "O at 1.92, 1.94 and 2.01 Å; nearest metal Zn at 2.47 Å", "from_the_defect_Å": 4.43, "in_the_perfect_film": "O at 1.88, 1.97, 1.99 and 2.10 Å; nearest metal Zn at 2.76 Å", "moved_from_there_Å": 0.39, "s_electrons_gained_in_r²SCAN": 0.06, "in_the_perfect_film_in_r²SCAN": {"C_Q_MHz": 24.2, "η": 0.93}, "C_Q_MHz": {"r²SCAN": -22.8, "LAK": -22.6, "HSE06": -23.3}, "η": {"r²SCAN": 0.78, "LAK": 0.8, "HSE06": 0.76}}], "other_atoms_within_4_Å": {"columns": "the atom (and its neighbours), its distance from the defect in Å, C_Q in MHz in the perfect film in r²SCAN, the same here in r²SCAN, LAK and HSE06, and η here in r²SCAN", "rows": ["O 96 (GaZn2, was GaZn3) 1.54 -3.91 -3.49 -3.30 -3.65 0.66", "Ga 1 (4 O) 2.23 -13.7 -12.5 -12.7 -13.3 0.48", "Ga 8 (4 O) 2.53 -21.3 -18.4 -18.4 -19.2 0.35", "Zn 18 (4 O) 2.63 -12.2 7.1 7.4 7.3 0.40", "Zn 60 (4 O) 2.89 29.1 -20.6 -20.9 -21.6 0.64", "O 116 (GaZn3) 2.91 -3.02 -3.72 -3.55 -3.91 0.31", "O 114 (GaZn3) 2.91 -1.65 2.95 2.83 3.01 0.79", "O 80 (GaZn2) 2.98 5.43 5.32 4.96 5.53 0.18", "O 123 (GaZn3) 3.04 2.80 3.21 3.01 3.32 0.61", "Zn 17 (4 O) 3.07 28.6 33.3 33.9 33.6 0.37", "O 138 (GaZn2) 3.21 3.37 3.52 3.14 3.75 0.74", "O 93 (GaZn3) 3.45 -2.40 -2.44 -2.31 -2.55 0.48", "O 87 (Zn4) 3.51 -3.03 -2.99 -2.89 -3.03 0.45", "Ga 7 (4 O) 3.58 -16.5 -16.3 -16.3 -17.0 0.03", "O 78 (GaZn3) 3.69 3.66 3.49 3.28 3.62 0.32", "O 137 (GaZn2) 3.79 -4.94 -4.80 -4.56 -4.96 0.62", "Zn 62 (4 O) 3.86 24.7 22.9 23.3 23.4 0.56", "Zn 64 (4 O) 3.92 24.6 22.6 23.1 23.1 0.46"]}, "run_times": ["r²SCAN ground state, with core levels and field gradients, in VASP, 2 runs (150 to 151 atoms): 395 to 417 s each on 16 vCPUs (AMD EPYC).", "LAK ground state, with core levels and field gradients, in VASP (151 atoms): 535 s on 16 vCPUs (AMD EPYC).", "HSE06 ground state, with core levels and field gradients, in VASP (151 atoms): 3,247 s on 16 vCPUs (AMD EPYC)."]}